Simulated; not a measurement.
{"formula": "ScMnCu4Ga2", "space_group": "P4/mmm", "property": "magnetic moments under pressure", "method": {"name": "r²SCAN, from cells of slightly less and more volume with the shape and atoms relaxed, at 0 K", "program": "dft", "known_error": "In our tests of r²SCAN on three strongly magnetic metals, the net moment's fall with pressure was within 12% of the measured one in two of them, but three times too small in YFe₂, and in 29 crystals whose d ln m/d ln V was 1 or more, another meta-GGA found no magnetic order in half, and typically differed by a factor of two in the rest."}, "notes": ["The remaining notes are on the crystal's structure and ground state.", "r²SCAN can give a metal moments that are too large, or that the real one lacks, and can choose the wrong order."], "values": {"log_moment_slope_with_log_volume": 0.4, "hydrostatic_bulk_modulus_GPa": 121}, "structure": {"cell": {"a": 4.274, "c": 6.02}, "sites": [["Sc", "1a", 0, 0, 0], ["Mn", "1d", 0.5, 0.5, 0.5], ["Cu", "4i", 0, 0.5, 0.2643], ["Ga", "1b", 0, 0, 0.5], ["Ga", "1c", 0.5, 0.5, 0]], "relaxed_in": "r²SCAN", "starting_structure": "a calculated one from the Open Quantum Materials Database"}, "ground_state": {"method": "r²SCAN", "program": "dft", "energy_above_hull_meV_per_atom": 58, "magnetic_order": "ferromagnetic"}, "notes_on_the_results": {"notes": ["With 2% less and more volume (steps of 0.02 in ln V), and the shape and atoms relaxed, in the same magnetic order, the pressure changes by +2.53 and −2.30 GPa, which is a bulk modulus of 121 GPa. Each 1% of volume changes a by 0.33% and c by 0.33%.", "The integral of the spin density's size, which is 0.58 μB per atom, changes by −0.82% when squeezed and by +0.78% when stretched, so d ln m/d ln V is 0.40. The net moment changes by −0.027 and +0.024 μB per formula unit."]}, "run_times": {"this_property": ["r²SCAN relaxation in a fixed cell, 5 runs (8 atoms, 768 k-points, spin-polarised): from 14 s (1 step) to 26 s (3 steps) on 16 vCPUs (Intel Xeon), summing to 1.7 min."]}}